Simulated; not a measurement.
{"title": "Selective deposition: a molecule's loss from a full layer of pyrrole on amorphous HfO₂ with 6.7 OH per nm², by H₂O [water]", "notation": "A star marks what is bound to the surface. Where an atom or a bond is called the face's, it may be the layer's.", "scope": "Only a few sorts of loss were searched, and “the by-product” is whatever leaves the layer. No other isomer of what leaves was searched.", "series": [{"series": "Selective deposition: a molecule's loss from a layer of pyrrole on each surface, by H₂O [water]", "what_changes": "the surface"}, {"series": "Selective deposition: a molecule's loss from a layer of each inhibitor on amorphous HfO₂ with 6.7 OH per nm², by H₂O [water]", "what_changes": "the inhibitor"}, {"series": "Selective deposition: a molecule's loss from a layer of pyrrole on amorphous HfO₂ with 6.7 OH per nm², by each co-reactant", "what_changes": "the co-reactant"}], "method": {"slab": "The slab was cut from a glass that the learned potential PET-MAD-S 1.6 quenched from the melt, and that r²SCAN+rVV10 relaxed to zero stress. Its lower part is held, and carries three split water molecules. That potential placed the water, and annealed the slab, and r²SCAN+rVV10 then chose among several forms. It carries a layer of C₄H₄N from pyrrole, held by N–Hf bonds, in place of some of the face's OH (pyrrole + OH* → C₄H₄N* + H₂O), with 4 in the cell, or 3.3 per nm². Learned potentials proposed that packing, and it's full by our own criterion. For each sort of loss up to three molecules were tried, from the half that the potential finds better held (or the nearest pairs, for a disulfide), and the easiest is given. A weaker one may go sooner, and the last ones later. For this record DFT relaxed all but the 49 held atoms of the slab's 133 (Hf₂₈C₁₆H₂₆N₄O₅₉), in a periodic cell of 11.05 by 10.82 Å at 92° (1.19 nm²) that is 32.5 Å high.", "dft": "Plane-wave PAW DFT, with a cutoff of 540 eV (around which the plane waves fade out), the Γ point alone, Gaussian smearing of 0.01 eV and a dipole correction. Each gas is one molecule in a box, at the same cutoff. Structures were converged on r²SCAN+rVV10's own forces, to 0.03 eV/Å unless a doubt says otherwise, by our optimiser, in which a learned potential only chooses the next point. Each energy is then a single point with a search for lower electronic states, magnetic ones included. The values in HSE06-D3(BJ), optB88-vdW, rev-vdW-DF2 and ωB97M-V are such single points on r²SCAN+rVV10's structures, and not those methods' own minima or saddles.", "search_for_poses": "The bound state is the lowest unreacted one that the searches for reactions met, so only places near the reacting sites were tried.", "search_for_reactions": "The sorts of reaction were chosen by rule, from the molecule's groups and the face's sites. Each was searched with the potential PET-MAD (PET-MAD-S 1.6, learned from r²SCAN without spin), with D3(BJ) added, from many docked starts at a few sites of each kind, by climbing from half-made bonds and by driving them. DFT followed the likeliest paths of the likeliest sorts, going by their tops and by how firmly their products are held. A product is its own path's, and a lower one may lie at another site. A saddle has a negative curvature in DFT, and was followed down on both sides. No barrier was searched for between the gas, the bound state and a path's own start. A lower path, or another reaction altogether, may exist.", "warnings": "The optimiser's points go through the program's interface for dynamics, which can warn of a trajectory's energy whenever the search jumps to an unrelated structure. A real change of electronic state at a given structure shows against its single point, and is then listed as a doubt.", "states": "All of these are r²SCAN+rVV10's, unless a key names another method. An atom's number is its place in the cell, and a bonded neighbour is any atom within about 1.3 times the sum of the covalent radii, which at a saddle can be a mere contact. Energies count from the surface before the step, with any arriving gas far away. An imaginary wavenumber is from DFT's curvature along a direction that the optimiser's model gave, so its size is a lower limit. A slab's gap and edges are those of the whole thin slab at its k-points, surface states and underside included, so they aren't the material's own. Where a molecule has no bound empty level, its LUMO is a state of its box. The dipole is the whole cell's, and is positive where its positive end is on top. Lists of vibrations hold the other atoms still, and so can give a smaller imaginary one. Positions are those of the molecule and the atoms that hold it, with the vacuum along +z."}, "known_errors": ["This method's transition states missed our check against measurements: r²SCAN+rVV10 put 18 of 19, mostly of small molecules on silicon and metals, lower against the gas than experiments do, and was off by 0.38 eV on average (76% of their mean size, or 3.7 decades in a rate at 250 °C), and rev-vdW-DF2 by 0.30 eV (59%). A second check judged r²SCAN+rVV10's mean errors by pass marks that we fixed beforehand. Its measurements are mostly of small molecules, and its desorptions mostly of weakly bound ones, near 200 K. The 55 free-energy barriers to desorption from metals were 22% off, mostly too high, which passes, but is no better than guessing one value for all (rev-vdW-DF2 was 30% off, mostly too low, and misses). Without Au and Ag r²SCAN+rVV10's error is 32%, which would miss. The 31 on bare oxides and graphite were 18% off, which passes (rev-vdW-DF2 was 29% off, and misses). The 20 prefactors of desorption were 1.5 decades off, mostly too high, which only just passes, but is no better than guessing one value for all. The 16 free-energy barriers to a first reaction on metals were 26% off, mostly too low, which misses (rev-vdW-DF2 was 26% off, mostly too low, and misses). The 14 free-energy barriers to a layer's decomposition on metals were 51% off, mostly too high, which misses, and is no better than guessing one value for all (rev-vdW-DF2 was 50% off, and misses). The worst was four times too high, in a perfect layer that left its fragments no free site, and 3 more layers gave no value. The 10 chances that a precursor reacts at a collision were 4.2 decades off, too high in 8, which misses, and is no better than guessing one value for all (rev-vdW-DF2 was 4.0 decades off, too high in 8, and misses). About half of those references are our estimates from the dose that saturates a face, whereas the calculation is for its best site. The 12 chances that H₂ or CH₄ reacts at a collision with a metal were 1.6 decades off, too high in 12, which passes (rev-vdW-DF2 was 1.0 decades off, too high in 10, and passes). The 43 full layers' densities were 27% off, which misses. On metals the outcome was right for 42 of 43 molecules that react on heating, and 18 of 27 that leave whole, which misses. Another 5 of its slowest cases hadn't ended. No rate was checked for a precursor of Mo, Ru or Hf, on a native oxide, or for any precursor on a layer.", "Outside the rates, energies are electronic ones, extrapolated to no smearing, with no zero-point, thermal or entropy terms and no spin–orbit coupling. They hold for this slab and coverage, and the slab's size wasn't varied for this case.", "The layer is one small, perfect patch, and its neighbours' rearranging adds noise to every energy. A molecule beside a gap, a step or an earlier loss may go much sooner. One that has made further bonds to the face or to its neighbours, which this layer leaves out, may go much later.", "These are calculated steps on ideal slabs, and no forecast of whether or where a film grows, even where the methods agree. A rule that we built on such steps called 22 of 50 published cases of selective deposition rightly (44%), where always saying “no selectivity” gets 25."], "doubts": ["This is one patch of 1.2 nm² of one glass, whose sites differ from each other and from other patches'.", "Some of these results are doubtful; see the notes after them."], "binding": {"value": {"quantity": "adsorption energy, which is negative where it binds. With its sign turned it's the barrier to desorption, if none lies in the way of adsorption", "eV": {"r²SCAN+rVV10": -1.11, "HSE06-D3(BJ)": -0.99, "optB88-vdW": -1.01, "rev-vdW-DF2": -0.93, "ωB97M-V": -1.11}, "agreement": "The slab's 5 methods with dispersion agree on the sign, and span 0.18 eV, or 16% of r²SCAN+rVV10's value."}, "held_by": "1 bond between its O and the face's Hf", "shortest_distances_Å": {"its O to the face's Hf": 2.38}, "states": {"the surface alone": {"bonded_neighbours_Å": {"Hf78": "O51 2.06, O65 2.08, O53 2.13, O77 2.13, O75 2.15, O94 2.20, O80 2.30"}, "bader_charges_e": {"Hf78": 2.7}, "gap_eV": {"r²SCAN+rVV10": 2.92, "HSE06-D3(BJ)": 3.73}, "band_edges_from_the_vacuum_eV": {"r²SCAN+rVV10": {"highest_filled": -5.22, "lowest_empty": -2.3}, "HSE06-D3(BJ)": {"highest_filled": -5.66, "lowest_empty": -1.93}}, "dipole_e_Å": -0.08}, "the free molecule": {"bonded_neighbours_Å": {"O134": "H135 0.96, H136 0.96", "H136": "O134 0.96"}, "bader_charges_e": {"O134": -1.13, "H136": 0.57}, "homo_lumo_gap_eV": {"r²SCAN+rVV10": 7.22, "HSE06-D3(BJ)": 7.97}}, "the bound molecule": {"bonded_neighbours_Å": {"Hf78": "8 O at 2.08 to 2.38", "O134": "H136 0.97, H135 0.98, Hf78 2.38", "H136": "O134 0.97"}, "bader_charges_e": {"Hf78": 2.73, "O134": -1.21, "H136": 0.6, "sum over the atoms from the gas": 0.0}, "gap_eV": {"r²SCAN+rVV10": 3.39, "HSE06-D3(BJ)": 4.19}, "dipole_e_Å": 0.17}}, "vibrations": {"method": "r²SCAN+rVV10, harmonic, with imaginary wavenumbers written as negative", "moving_atoms": "H2O", "zero_point_energy_less_the_reactants_eV": 0.11, "wavenumbers_per_cm": [3697, 3529, 1600, 716, 618, 404, 259, 186, 170]}, "positions_Å": "Hf78 12.90 3.35 15.18; O134 11.54 2.72 17.03; H135 11.67 3.30 17.81; H136 11.77 1.83 17.32"}, "reactions": [{"sort": "the group's replacement by the co-reactant", "equation": "C₄H₄N* + H₂O → pyrrole + OH*", "reacting_bonds": {"where_the_path's_search_began": "at a Hf atom bonded to one N and five O, for the first molecule that was tried", "bonds_to_form": ["H135–N119", "O134–Hf73"], "bonds_to_break": ["O134–H135"], "bonds_free_to_break_or_stay": ["N119–Hf73"]}, "outcome": "One saddle was found on the path.", "doubts": ["Some of these results are doubtful; see the notes after them."], "values": [{"quantity": "barrier, from the bound molecule to the highest saddle", "eV": {"r²SCAN+rVV10": 0.72, "HSE06-D3(BJ)": 0.6, "optB88-vdW": 0.69, "rev-vdW-DF2": 0.64, "ωB97M-V": 0.85}, "agreement": "The slab's 5 methods with dispersion span 0.25 eV, or 35% of r²SCAN+rVV10's value."}, {"quantity": "energy of the highest saddle, from the reactants apart", "eV": {"r²SCAN+rVV10": -0.39, "HSE06-D3(BJ)": -0.39, "optB88-vdW": -0.32, "rev-vdW-DF2": -0.29, "ωB97M-V": -0.25}, "agreement": "The slab's 5 methods with dispersion agree on the sign, and span 0.14 eV, or 36% of r²SCAN+rVV10's value."}, {"quantity": "reaction energy with all the products on the surface, from the reactants apart", "eV": {"r²SCAN+rVV10": -1.23, "HSE06-D3(BJ)": -1.25, "optB88-vdW": -1.2, "rev-vdW-DF2": -1.12, "ωB97M-V": -1.17}, "agreement": "The slab's 5 methods with dispersion agree on the sign, and span 0.13 eV, or 11% of r²SCAN+rVV10's value."}, {"quantity": "reaction energy with the by-product in the gas, from the reactants apart", "eV": {"r²SCAN+rVV10": -0.3, "HSE06-D3(BJ)": -0.21, "optB88-vdW": -0.23, "rev-vdW-DF2": -0.36, "ωB97M-V": -0.19}, "agreement": "The slab's 5 methods with dispersion agree on the sign, and span 0.17 eV, or 57% of r²SCAN+rVV10's value."}, {"quantity": "desorption energy of the by-product, which includes the surface's relaxation afterwards, with no barrier searched for", "eV": {"r²SCAN+rVV10": 0.93, "HSE06-D3(BJ)": 1.04, "optB88-vdW": 0.97, "rev-vdW-DF2": 0.76, "ωB97M-V": 0.98}, "agreement": "The slab's 5 methods with dispersion agree on the sign, and span 0.28 eV, or 30% of r²SCAN+rVV10's value."}], "states": [{"state": "the path's start", "is": "a minimum", "energy_eV": -0.58, "lengths_Å": {"H135–N119": 2.22, "O134–Hf73": 2.25, "O134–H135": 0.97, "N119–Hf73": 2.29}}, {"state": "the saddle", "is": "a saddle", "energy_eV": -0.39, "lengths_Å": {"H135–N119": 1.41, "O134–Hf73": 2.16, "O134–H135": 1.11, "N119–Hf73": 2.57}, "angles_deg": {"O134–H135–N119": 146, "Hf73–N119–H135": 63, "H135–O134–Hf73": 83, "N119–Hf73–O134": 61}, "imaginary_wavenumber_per_cm": 546, "bonded_neighbours_Å": {"Hf73": "O59 2.00, O76 2.05, O63 2.05, O134 2.16, O66 2.17, O67 2.37, H135 2.30, N119 2.57", "N119": "C118 1.38, C120 1.38, Hf73 2.57", "O134": "H136 0.98, H135 1.11, Hf73 2.16", "H135": "O134 1.11, Hf73 2.30"}, "bader_charges_e": {"Hf73": 2.7, "N119": -1.36, "O134": -1.29, "H135": 0.61}, "gap_eV": {"r²SCAN+rVV10": 2.91, "HSE06-D3(BJ)": 3.73}, "dipole_e_Å": -0.12}, {"state": "the path's end", "is": "a minimum", "energy_eV": -1.23, "lengths_Å": {"H135–N119": 1.01, "O134–Hf73": 1.99, "O134–H135": 2.43, "N119–Hf73": 3.47}, "bonded_neighbours_Å": {"Hf73": "O59 1.98, O134 1.99, O76 2.08, O63 2.08, O66 2.21, O67 2.29", "N119": "H135 1.01, C118 1.37, C120 1.37", "O134": "H136 0.97, Hf73 1.99", "H135": "N119 1.01"}, "bader_charges_e": {"Hf73": 2.69, "N119": -1.32, "O134": -1.29, "H135": 0.45}, "gap_eV": {"r²SCAN+rVV10": 2.99, "HSE06-D3(BJ)": 3.81}, "dipole_e_Å": -0.09}, {"state": "the surface after the step", "is": "a minimum", "lengths_Å": {"O134–Hf73": 2.0}, "bonded_neighbours_Å": {"Hf73": "O59 1.98, O134 2.00, O63 2.04, O76 2.06, O66 2.25, O67 2.32", "O134": "H136 0.96, Hf73 2.00"}, "bader_charges_e": {"Hf73": 2.69, "O134": -1.29}, "gap_eV": {"r²SCAN+rVV10": 2.98, "HSE06-D3(BJ)": 3.82}, "band_edges_from_the_vacuum_eV": {"r²SCAN+rVV10": {"highest_filled": -5.15, "lowest_empty": -2.18}, "HSE06-D3(BJ)": {"highest_filled": -5.59, "lowest_empty": -1.77}}, "dipole_e_Å": -0.07}, {"state": "the leaving gas", "is": "a molecule of C₄H₅N", "lengths_Å": {"H135–N119": 1.0}, "bonded_neighbours_Å": {"N119": "H135 1.00, C120 1.37, C118 1.37", "H135": "N119 1.00"}, "bader_charges_e": {"N119": -1.3, "H135": 0.42}, "homo_lumo_gap_eV": {"r²SCAN+rVV10": 5.07, "HSE06-D3(BJ)": 5.25}}], "vibrations_at_its_top": {"method": "r²SCAN+rVV10, harmonic, with imaginary wavenumbers written as negative", "moving_atoms": "C4H7N2O", "zero_point_energy_less_the_reactants_eV": 0.02, "wavenumbers_per_cm": [3525, 3227, 3214, 3200, 3195, 3012, 1832, 1525, 1477, 1418, 1405, 1308, 1227, 1173, 1140, 1102, 1076, 1046, 1016, 937, 935, 891, 885, 876, 855, 815, 776, 765, 749, 672, 642, 636, 472, 361, 208, 196, 170, 152, 107, 81, 67, -548]}, "positions_Å": {"the saddle": "Hf73 7.95 0.22 15.22; C116 9.81 3.28 17.86; C117 8.50 3.39 18.40; C118 7.86 2.21 18.11; N119 8.69 1.37 17.40; C120 9.89 2.04 17.28; H121 10.60 4.01 17.93; H122 8.09 4.22 18.97; H123 6.88 1.86 18.41; H124 10.74 1.55 16.82; O134 7.35 -0.63 17.12; H135 8.12 0.08 17.51; H136 7.49 -1.58 17.31", "the surface after the step": "O59 6.94 -0.38 13.55; O63 8.86 1.79 14.28; O66 6.49 1.93 15.00; O67 8.21 -2.08 14.91; Hf73 7.93 0.20 15.16; O76 9.92 -0.28 15.36; O134 7.04 0.29 16.96; H136 7.18 -0.31 17.70"}, "notes_on_the_results": {"doubts": ["The path's start lies 0.53 eV above the adsorbed complex. No path up to it was converged, so a higher saddle may lie there."]}}], "rates": {"about": "Rates are by transition-state theory, from each named method's energies on r²SCAN+rVV10's structures, with a value for each temperature. The spread is the range of the methods' logarithms. rev-vdW-DF2 and optB88-vdW are close kin, so their agreement shows little. Gases are ideal, with their translation, rigid rotation, symmetry number and spin. Calculated vibrations are r²SCAN+rVV10's harmonic ones, of the whole molecule and of the surface's light atoms that it engages. A small imaginary one counts as real, and any under 50 cm⁻¹ is raised to that. Every site is taken to cover 0.2 nm², to match the calculated one, to ignore its neighbours and to trap each molecule that strikes it while it's empty. Desorption follows from that by detailed balance. “At once” marks a constant over kT/h, about 10¹³ s⁻¹, where this theory fails and no spread is given. A reaction's rate is how fast an unreacted site is converted for good, if that were its only reaction. A layer's group that leaves as a molecule counts as lost only once it's in the gas. The rate includes the wait for a molecule, so it can't exceed the collisions, and methods that all reach that limit may still differ on the barrier. Tunnelling, other conformers and a weakly bound molecule's free gliding are left out, so the spread isn't the whole error. These are single steps on an ideal face, and not rates of growth.", "celsius": [150, 250, 350, 450], "gas_pressure_Pa": 10, "log10_collisions_with_a_site_per_second": [4.8, 4.7, 4.7, 4.7], "the_whole_molecule": {"vibrations": "calculated", "entropy_of_adsorption_J_per_mol_K_at_250_C_and_1_bar": -151, "desorption": {"log10_prefactor_per_second_at_250_C": 16.4, "arrhenius_activation_energy_eV_at_250_C": {"r²SCAN+rVV10": 1.0, "rev-vdW-DF2": 0.82, "optB88-vdW": 0.9, "HSE06-D3(BJ)": 0.88, "ωB97M-V": 0.99}, "log10_rate_constant_per_second": {"r²SCAN+rVV10": [4.5, 6.8, 8.3, 9.4], "rev-vdW-DF2": [6.6, 8.5, 9.8, 10.6], "optB88-vdW": [5.7, 7.8, 9.1, 10.1], "HSE06-D3(BJ)": [5.9, 7.9, 9.3, 10.2], "ωB97M-V": [4.5, 6.8, 8.3, 9.4], "spread": [2.1, 1.7, 1.5, 1.2]}}, "log10_share_of_sites_taken_if_it_did_not_react": {"r²SCAN+rVV10": [-0.2, -2.1, -3.6, -4.7], "rev-vdW-DF2": [-1.8, -3.8, -5.1, -6.0], "optB88-vdW": [-1.0, -3.0, -4.4, -5.4], "HSE06-D3(BJ)": [-1.2, -3.2, -4.6, -5.6], "ωB97M-V": [-0.2, -2.1, -3.7, -4.8], "spread": [1.6, 1.7, 1.5, 1.3]}}, "reactions": [{"equation": "C₄H₄N* + H₂O → pyrrole + OH*", "vibrations": "calculated", "over_its_transition_state_from_the_bound_molecule": {"log10_prefactor_per_second_at_250_C": 12.1, "arrhenius_activation_energy_eV_at_250_C": {"r²SCAN+rVV10": 0.61, "rev-vdW-DF2": 0.54, "optB88-vdW": 0.58, "HSE06-D3(BJ)": 0.49, "ωB97M-V": 0.75}, "log10_rate_constant_per_second": {"r²SCAN+rVV10": [4.7, 6.1, 7.1, 7.8], "rev-vdW-DF2": [5.7, 6.9, 7.7, 8.3], "optB88-vdW": [5.1, 6.4, 7.3, 8.0], "HSE06-D3(BJ)": [6.2, 7.3, 8.1, 8.6], "ωB97M-V": [3.2, 4.9, 6.0, 6.8], "spread": [3.0, 2.4, 2.1, 1.8]}}, "log10_reverse_rate_constant_per_second": {"r²SCAN+rVV10": [3.0, 4.7, 5.8, 6.6], "rev-vdW-DF2": [3.1, 4.8, 5.9, 6.7], "optB88-vdW": [2.5, 4.3, 5.5, 6.3], "HSE06-D3(BJ)": [2.8, 4.5, 5.7, 6.5], "ωB97M-V": [2.1, 4.0, 5.2, 6.1], "spread": [1.0, 0.8, 0.7, 0.6]}, "desorption_of_its_by_product": {"log10_prefactor_per_second_at_250_C": 16.6, "arrhenius_activation_energy_eV_at_250_C": {"r²SCAN+rVV10": 0.83, "rev-vdW-DF2": 0.65, "optB88-vdW": 0.87, "HSE06-D3(BJ)": 0.94, "ωB97M-V": 0.88}, "log10_rate_constant_per_second": {"r²SCAN+rVV10": [6.8, 8.7, 9.9, 10.8], "rev-vdW-DF2": [8.8, 10.3, 11.3, 12.0], "optB88-vdW": [6.3, 8.3, 9.6, 10.5], "HSE06-D3(BJ)": [5.4, 7.6, 9.0, 10.0], "ωB97M-V": [6.2, 8.2, 9.5, 10.5], "spread": [3.4, 2.7, 2.3, 2.0]}}, "log10_chance_that_a_colliding_molecule_reacts_before_it_leaves": {"r²SCAN+rVV10": [-0.2, -0.7, -1.3, -1.6], "rev-vdW-DF2": [-1.0, -1.6, -2.0, -2.3], "optB88-vdW": [-0.7, -1.3, -1.8, -2.1], "HSE06-D3(BJ)": [-0.2, -0.7, -1.2, -1.6], "ωB97M-V": [-1.4, -2.0, -2.3, -2.6], "spread": [1.2, 1.3, 1.1, 1.0]}, "log10_rate_per_site_per_second": {"r²SCAN+rVV10": [4.4, 4.0, 3.4, 3.0], "rev-vdW-DF2": [3.8, 3.1, 2.6, 2.3], "optB88-vdW": [4.0, 3.4, 2.9, 2.5], "HSE06-D3(BJ)": [4.5, 4.0, 3.5, 3.1], "ωB97M-V": [2.9, 2.8, 2.4, 2.1], "spread": [1.6, 1.2, 1.1, 1.0]}}]}, "notes_on_the_results": {"doubts": ["The layer is crowded, in that its weakest molecule gains 0.3 eV less than a lone one in r²SCAN+rVV10. Any one molecule's loss can relieve that, so a fast loss may only thin the layer."]}, "run_times": ["r²SCAN+rVV10 relaxation, with the learned potential PET-MAD choosing the steps, 7 runs (126 to 136 atoms): 79 to 239 s each on 16 vCPUs (AMD EPYC, Intel Xeon).", "r²SCAN+rVV10 single point, with a search for lower electronic states, 10 runs (126 to 136 atoms): 186 to 388 s each on 16 vCPUs (AMD EPYC).", "r²SCAN+rVV10 relaxation of a molecule in the DFT code, with the learned potential PET-MAD choosing the steps, 2 runs (3 to 10 atoms): 14 to 35 s each on 8 vCPUs (AMD EPYC).", "r²SCAN+rVV10 single point of a molecule in the DFT code, with a search for lower electronic states, 2 runs (3 to 10 atoms): 15 to 47 s each on 8 vCPUs (AMD EPYC, Intel Xeon).", "search for the step's paths with the learned potential PET-MAD and D3(BJ) (136 atoms): 5,141 s on 32 vCPUs (Intel Xeon).", "r²SCAN+rVV10 search for saddles and their ends in the DFT code, with the learned potential PET-MAD choosing the steps (136 atoms): 691 s on 16 vCPUs (AMD EPYC).", "anneals by molecular dynamics, and relaxations with a learned potential, and not DFT (126 atoms): 75 s on one shared H100.", "rev-vdW-DF2 single point of a molecule in the DFT code, with a search for lower electronic states, 2 runs (3 to 10 atoms): 9 to 29 s each on 8 vCPUs (AMD EPYC, Intel Xeon).", "optB88-vdW single point of a molecule in the DFT code, with a search for lower electronic states, 2 runs (3 to 10 atoms): 16 to 43 s each on 8 vCPUs (AMD EPYC, Intel Xeon).", "HSE06-D3(BJ) single point of a molecule in the DFT code, with a search for lower electronic states, 2 runs (3 to 10 atoms): 10 to 41 s each on 8 vCPUs (AMD EPYC, Intel Xeon).", "ωB97M-V single point of a molecule in the DFT code, with a search for lower electronic states, 2 runs (3 to 10 atoms): 44 to 199 s each on 8 vCPUs (AMD EPYC, Intel Xeon).", "rev-vdW-DF2 single point, with a search for lower electronic states (133 atoms): 69 s on 16 vCPUs (AMD EPYC).", "optB88-vdW single point, with a search for lower electronic states (133 atoms): 64 s on 16 vCPUs (AMD EPYC).", "HSE06-D3(BJ) single point, with a search for lower electronic states (133 atoms): 19 s on one H200.", "ωB97M-V single point, with a search for lower electronic states (133 atoms): 44 s on one H200.", "rev-vdW-DF2 single points on 4 structures in the DFT code, with a search for lower electronic states (136 atoms): 426 s on 16 vCPUs (AMD EPYC).", "optB88-vdW single points on 4 structures in the DFT code, with a search for lower electronic states (136 atoms): 251 s on 16 vCPUs (AMD EPYC).", "HSE06-D3(BJ) single points on 4 structures in the DFT code, with a search for lower electronic states (136 atoms): 71 s on one H200.", "ωB97M-V single points on 4 structures in the DFT code, with a search for lower electronic states (136 atoms): 175 s on one H200.", "r²SCAN+rVV10 force constants by finite differences in the DFT code, 6 runs (126 to 136 atoms): 284 to 1,366 s each on 16 vCPUs (AMD EPYC).", "r²SCAN+rVV10 force constants by finite differences in the DFT code, 2 runs (3 to 10 atoms): 57 to 350 s each on 8 vCPUs (AMD EPYC, Intel Xeon)."]}